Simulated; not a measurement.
{"formula": "La3CoO6", "space_group": "Cmc2_1", "property": "refractive index and optical absorption", "method": {"name": "r²SCAN+U by independent particles, moved to HSE06's gap, without excitons, local fields, phonons or spin–orbit coupling", "program": "dft", "known_error": "We have no test on magnets, and in our tests on 54 other crystals with direct gaps over 1.2 eV, it missed the refractive index measured below the gap by 3% on average."}, "notes": ["In a magnet one shift for all transitions is crude, and those within an ion's own shell, which colour many such crystals, are missing. r²SCAN+U misplaces the f levels of La, so the transitions from or to them are unreliable.", "The onsets share the error of HSE06's gap. In our tests on 44 magnetic insulators of 3d metals, HSE06 missed the measured gap, mostly an edge of absorption, by 0.7 eV on average, and was usually too wide.", "Coordinates of k are in the reciprocal axes of the conventional cell.", "The remaining notes are on the crystal's structure and ground state.", "In our tests on oxides, the gap in r²SCAN with a U missed measured ones by 0.5 eV on average, and was about as often too wide as too narrow.", "r²SCAN+U can choose the wrong magnetic order, or give one to a crystal that really has none."], "values": {"refractive_index_at_long_wavelengths": 2.01, "electronic_permittivity": 4.03, "refractive_index_at_589_nm": 2.06, "refractive_index_at_589_nm_by_polarisation": {"along a": 2.01, "along b": 2.07, "along c": 2.11}, "birefringence_at_long_wavelengths": 0.078, "birefringence_at_589_nm": 0.095, "abbe_number": 24, "onset_of_direct_absorption_at_1_per_μm_eV": 3.43, "onset_above_band_gap_eV": 0.12, "onset_of_direct_absorption_at_10_per_μm_eV": 4.04, "direct_absorption_at_589_nm_per_μm": 0, "efficiency_of_an_ideal_solar_cell_0.5_μm_thick_by_direct_absorption_percent": 1.3}, "structure": {"cell": {"a": 9.418, "b": 11.808, "c": 5.691}, "sites": [["La", "4a", 0, 0.1055, 0], ["La", "8b", 0.1972, 0.3898, 0.0411], ["Co", "4a", 0, 0.3144, 0.5754], ["O", "4a", 0, 0.2847, 0.2601], ["O", "4a", 0, 0.4524, 0.7223], ["O", "8b", 0.1514, 0.2403, 0.7472], ["O", "8b", 0.1593, 0.012, 0.2746]], "relaxed_in": "r²SCAN+U (U = 2.3 eV on Co)", "starting_structure": "a calculated one from the Open Quantum Materials Database"}, "ground_state": {"method": "r²SCAN+U", "program": "dft", "energy_above_hull_meV_per_atom": 9, "magnetic_order": "ferromagnetic"}, "notes_on_the_results": {"notes": ["Every transition is moved up by 1.32 eV, which makes the least direct gap 3.32 eV, as in HSE06. That is also its band gap, to within 0.02 eV.", "The transition across r²SCAN+U's least direct gap, at a point near k = (0, 0.23, 0), is forbidden or nearly so: its Kane energy 2|p|²/m is under 0.01 eV. The first transition at that point whose mean Kane energy is 1 eV or more lies 2.72 eV higher.", "The polarisations' onsets lie close together: their spread, from where one reaches 1 per μm to where all do, is 0.02 eV.", "Up to 10 eV, the mean ε₂, smoothed, has peaks of 0.41 at 3.6 eV, 1.6 at 4.8 eV and 5.1 at 7.8 eV."]}, "run_times": {"this_property": ["HSE06 single point with band energies (20 atoms, 36 k-points, bands at 7 k-points, spin-polarised): 2.3 min on 16 vCPUs (AMD EPYC).", "r²SCAN+U single point with independent-particle optics, 2 runs (20 atoms, 128 k-points, spin-polarised): 2.3 min (1 k-point for the optics, 112 empty bands) and 17 min (148 empty bands) on 16 vCPUs (AMD EPYC).", "Together these used 5.6 vCPU-hours."]}}